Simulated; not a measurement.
{"formula": "HfZn8", "space_group": "I4/mmm", "property": "electric field gradients and quadrupole couplings", "method": {"name": "r²SCAN", "program": "dft", "known_error": "In our tests on 74 crystals, 83 quadrupole couplings of various elements lay typically 10% from the measured ones, and within 25% four times in five, though small ones can be far off."}, "notes": ["The gradients are for atoms at rest. Vzz is the tensor's principal value of largest size. A coupling is the size of eQVzz/h, for the isotope's tabulated quadrupole moment Q (Stone, IAEA, INDC(NDS)-0833, 2021). A site's number counts its element's sites in the structure's order.", "Spin–orbit coupling is left out, which can move the gradients at and beside Hf. In our tests it moved some heavy elements' by next to nothing, and Bi's in Bi₂Se₃ by over half."], "caution": "Some of these results are doubtful; see the notes after them.", "values": {"sites": {"Hf": {"Vzz_1e21_V_per_m2": -0.97, "asymmetry": 0.0, "isotope": "177Hf", "quadrupole_coupling_size_MHz": 79.0, "highest_NQR_line_MHz": 16.9}, "Zn1": {"Vzz_1e21_V_per_m2": 2.95, "asymmetry": 0.37, "Vzz_axis": "at right angles to c", "isotope": "67Zn", "quadrupole_coupling_size_MHz": 8.7, "highest_NQR_line_MHz": 2.54}, "Zn2": {"Vzz_1e21_V_per_m2": -2.5, "asymmetry": 0.03, "Vzz_axis": "at right angles to c (along its bonds to Hf and Zn)", "isotope": "67Zn", "quadrupole_coupling_size_MHz": 7.37, "highest_NQR_line_MHz": 2.21}}}, "structure": {"cell": {"a": 8.276, "c": 3.932}, "sites": [["Hf", "2a", 0, 0, 0], ["Zn", "8h", 0.3231, 0.3231, 0], ["Zn", "8i", 0.3407, 0, 0]], "relaxed_in": "r²SCAN", "starting_structure": "a calculated one from the Alexandria database"}, "ground_state": {"method": "r²SCAN", "program": "dft", "energy_above_hull_meV_per_atom": 76, "magnetic_order": "none"}, "notes_on_the_results": {"notes": ["At Hf, a coarser mesh of k-points may change the gradient by up to a quarter, or by 0.04 × 10²¹ V/m² where it is small."]}, "run_times": {"this_property": ["r²SCAN single point with electric field gradients (9 atoms, 3,000 k-points): 18 s on 16 vCPUs (AMD EPYC).", "r²SCAN single point with electric field gradients (9 atoms, 1,440 k-points): 32 s on 4 vCPUs (AMD EPYC).", "Together these used 6.9 vCPU-minutes."]}}